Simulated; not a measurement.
{"formula": "ZrCu8In3", "space_group": "R3m", "property": "electric field gradients and quadrupole couplings", "method": {"name": "r²SCAN", "program": "dft", "known_error": "In our tests on 74 crystals, 83 quadrupole couplings of various elements lay typically 10% from the measured ones, and within 25% four times in five, though small ones can be far off."}, "notes": ["The gradients are for atoms at rest. Vzz is the tensor's principal value of largest size. A coupling is the size of eQVzz/h, for the isotope's tabulated quadrupole moment Q (Stone, IAEA, INDC(NDS)-0833, 2021). A site's number counts its element's sites in the structure's order.", "Spin–orbit coupling is left out, which can move the gradients at and beside In. In our tests it moved some heavy elements' by next to nothing, and Bi's in Bi₂Se₃ by over half.", "At Zr, In1 and In3, a coarser mesh of k-points may change the gradient by up to a quarter, or by 0.04 × 10²¹ V/m² where it is small."], "caution": "Some of these results are doubtful; see the notes after them.", "structure": {"cell": {"a": 4.979, "c": 24.494}, "sites": [["Zr", "3a", 0, 0, 0], ["Cu", "3a", 0, 0, 0.1877], ["Cu", "3a", 0, 0, 0.6875], ["Cu", "9b", 0.1666, 0.8334, 0.271], ["Cu", "9b", 0.1668, 0.8332, 0.7709], ["In", "3a", 0, 0, 0.3754], ["In", "3a", 0, 0, 0.4996], ["In", "3a", 0, 0, 0.8757]], "relaxed_in": "r²SCAN", "starting_structure": "a calculated one from the Alexandria database"}, "values": {"sites": {"Zr": {"Vzz_1e21_V_per_m2": -3.16, "asymmetry": 0.0, "isotope": "91Zr", "quadrupole_coupling_size_MHz": 13.4, "highest_NQR_line_MHz": 4.03}, "Cu1": {"Vzz_1e21_V_per_m2": -5.92, "asymmetry": 0.0, "Vzz_axis": "along c", "isotope": "63Cu", "quadrupole_coupling_size_MHz": 31.5, "highest_NQR_line_MHz": 15.7}, "Cu2": {"Vzz_1e21_V_per_m2": -5.81, "asymmetry": 0.0, "Vzz_axis": "along c", "isotope": "63Cu", "quadrupole_coupling_size_MHz": 30.9, "highest_NQR_line_MHz": 15.5}, "Cu3": {"Vzz_1e21_V_per_m2": -5.28, "asymmetry": 0.07, "Vzz_axis": "at 33° to its shortest bond (to Cu)", "isotope": "63Cu", "quadrupole_coupling_size_MHz": 28.1, "highest_NQR_line_MHz": 14.1}, "Cu4": {"Vzz_1e21_V_per_m2": -5.93, "asymmetry": 0.04, "Vzz_axis": "at 33° to its shortest bond (to Cu)", "isotope": "63Cu", "quadrupole_coupling_size_MHz": 31.6, "highest_NQR_line_MHz": 15.8}, "In1": {"Vzz_1e21_V_per_m2": 6.83, "asymmetry": 0.0, "isotope": "115In", "quadrupole_coupling_size_MHz": 127, "highest_NQR_line_MHz": 21.2}, "In2": {"Vzz_1e21_V_per_m2": null}, "In3": {"Vzz_1e21_V_per_m2": -7.93, "asymmetry": 0.0, "isotope": "115In", "quadrupole_coupling_size_MHz": 148, "highest_NQR_line_MHz": 24.7}}}, "ground_state": {"method": "r²SCAN", "program": "dft", "energy_above_hull_meV_per_atom": 0, "magnetic_order": "none"}, "notes_on_the_results": {"notes": ["In 10²¹ V/m², Vzz comes out as +0.16 (asymmetry 0.00) at In2. That isn't given as a value, since it changes much with the k-points.", "By Löwdin's projections, Cu1's d orbitals hold 9.79 electrons, and dxy + dx²−y² − (dxz + dyz)/2 − dz² is −0.01, with z along the axis of Vzz; Cu2's d orbitals hold 9.72 electrons, and dxy + dx²−y² − (dxz + dyz)/2 − dz² is −0.03, with z along the axis of Vzz; Cu4's d orbitals hold 9.76 electrons, and dxy + dx²−y² − (dxz + dyz)/2 − dz² is −0.01, with z along the axis of Vzz. These counts move charge from anions to cations, so they compare only between sites with like neighbours, and to about 0.03 electron. A positive imbalance makes Vzz more positive, but uneven p orbitals, which aren't counted, often outweigh it."]}, "run_times": {"this_property": ["r²SCAN single point with electric field gradients (12 atoms, 1,323 k-points): 26 s on 16 vCPUs (AMD EPYC).", "r²SCAN single point with electric field gradients (12 atoms, 500 k-points): 47 s on 4 vCPUs (AMD EPYC).", "r²SCAN single point (12 atoms, 500 k-points): 61 s on 4 vCPUs (AMD EPYC).", "Together these used 14 vCPU-minutes."]}}